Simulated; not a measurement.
{"formula": "AgHg2InTe4", "space_group": "I-42m", "property": "shifts of the vibrations at Γ with pressure", "method": {"name": "harmonic modes at Γ, from force constants by displacements in r²SCAN+rVV10, in cells with 1% less and more volume, with the shape and atoms relaxed", "program": "The DFT code, with our own scripts for the modes and their slopes", "known_error": "In our tests on 14 insulators without moments, half of 62 measured slopes, all under 10 cm⁻¹ per GPa, were met within 0.4, and nine in ten within 1.1."}, "notes": ["A Grüneisen parameter is −d ln ν/d ln V, and a slope is that times the frequency over the bulk modulus, both at zero pressure and 0 K.", "Under 50 cm⁻¹ neither a Grüneisen parameter nor a slope counts as a value, since a small error in the forces can change them much.", "In our tests, two codes' Grüneisen parameters differed by up to 0.15 for lines above 170 cm⁻¹, and mostly by up to 0.4 for those from 90 to 150, and none under 90 was compared. For a line near 90 cm⁻¹ that pressure softens fast, they were −5.9 and −4.4.", "Polar modes are taken at their transverse frequencies.", "In our tests on 20 non-magnetic metals in r²SCAN, 1.5 times the k-points along each axis changed the highest line's Grüneisen parameter by 3% or less in 18, and by 10 and 14% in the other two.", "The k-points can move a metal's low modes far: in our tests a denser mesh raised one by half in one metal, and made a large imaginary one real in another.", "The values leave out spin–orbit coupling.", "The remaining notes are on the crystal's structure and ground state.", "r²SCAN+rVV10 puts Cu's and Ag's filled d levels too high, so such a compound's gap is typically 0.6 to 1.1 eV too narrow, and can close."], "caution": "Some of these results are doubtful; see the notes after them.", "values": {"highest_mode_slope_cm-1_per_GPa": 6.0, "highest_mode_gruneisen_parameter": 1.6, "least_gruneisen_parameter_of_modes_from_50_cm-1": 1.5, "modes": [{"frequency_cm-1": 19, "symmetry": "E", "allowed_in": "Raman and infrared", "gruneisen_parameter": null, "slope_cm-1_per_GPa": null, "kinetic_energy_and_motion": "Hg 38%, Te 31%, Ag 24%"}, {"frequency_cm-1": 22, "symmetry": "B1", "allowed_in": "Raman", "gruneisen_parameter": null, "slope_cm-1_per_GPa": null, "kinetic_energy_and_motion": "Hg 82%, Te 18%"}, {"frequency_cm-1": 36, "symmetry": "E", "allowed_in": "Raman and infrared", "gruneisen_parameter": null, "slope_cm-1_per_GPa": null, "kinetic_energy_and_motion": "Hg 55%, Te 26%, In 16%"}, {"frequency_cm-1": 46, "symmetry": "B2", "allowed_in": "Raman and infrared", "gruneisen_parameter": null, "slope_cm-1_per_GPa": null, "kinetic_energy_and_motion": "Ag 43%, Te 33%, In 24%"}, {"frequency_cm-1": 95, "symmetry": "E", "allowed_in": "Raman and infrared", "gruneisen_parameter": 1.9, "slope_cm-1_per_GPa": 4.0, "kinetic_energy_and_motion": "Ag 39%, Hg 37%"}, {"frequency_cm-1": 98, "symmetry": "B2", "allowed_in": "Raman and infrared", "gruneisen_parameter": 1.6, "slope_cm-1_per_GPa": 3.7, "kinetic_energy_and_motion": "Hg 62%, Te 20%"}, {"frequency_cm-1": 120, "symmetry": "E", "allowed_in": "Raman and infrared", "gruneisen_parameter": 2.0, "slope_cm-1_per_GPa": 5.4, "kinetic_energy_and_motion": "Te 68%, Hg 26%"}, {"frequency_cm-1": 121, "symmetry": "A2", "allowed_in": "neither Raman nor infrared", "gruneisen_parameter": 1.7, "slope_cm-1_per_GPa": 4.7, "kinetic_energy_and_motion": "Te 100%"}, {"frequency_cm-1": 123, "symmetry": "A1", "allowed_in": "Raman", "gruneisen_parameter": 1.8, "slope_cm-1_per_GPa": 5.0, "kinetic_energy_and_motion": "Te 100%"}, {"frequency_cm-1": 127, "symmetry": "B2", "allowed_in": "Raman and infrared", "gruneisen_parameter": 2.2, "slope_cm-1_per_GPa": 6.5, "kinetic_energy_and_motion": "Te 48%, Ag 38%; stretches Ag–Te"}, {"frequency_cm-1": 133, "symmetry": "A1", "allowed_in": "Raman", "gruneisen_parameter": 1.5, "slope_cm-1_per_GPa": 4.4, "kinetic_energy_and_motion": "Te 100%"}, {"frequency_cm-1": 138, "symmetry": "E", "allowed_in": "Raman and infrared", "gruneisen_parameter": 2.4, "slope_cm-1_per_GPa": 7.5, "kinetic_energy_and_motion": "Te 68%, Ag 23%; stretches Ag–Te"}, {"frequency_cm-1": 144, "symmetry": "B1", "allowed_in": "Raman", "gruneisen_parameter": 1.8, "slope_cm-1_per_GPa": 6.0, "kinetic_energy_and_motion": "Te 82%, Hg 18%"}, {"frequency_cm-1": 165, "symmetry": "B2", "allowed_in": "Raman and infrared", "gruneisen_parameter": 1.6, "slope_cm-1_per_GPa": 6.2, "kinetic_energy_and_motion": "Te 54%, In 45%; stretches In–Te"}, {"frequency_cm-1": 166, "symmetry": "E", "allowed_in": "Raman and infrared", "gruneisen_parameter": 1.6, "slope_cm-1_per_GPa": 6.0, "kinetic_energy_and_motion": "In 51%, Te 48%; stretches In–Te"}], "bulk_modulus_GPa": 44, "percent_change_of_axes_for_1_percent_of_volume": {"a": 0.34, "c": 0.33}}, "structure": {"cell": {"a": 6.5, "c": 12.903}, "sites": [["Ag", "2a", 0, 0, 0], ["Hg", "4d", 0, 0.5, 0.25], ["In", "2b", 0, 0, 0.5], ["Te", "8i", 0.2475, 0.2475, 0.1223]], "relaxed_in": "r²SCAN+rVV10", "starting_structure": "a calculated one, made by putting other elements into a structure from the Materials Project or the Crystallography Open Database and relaxing it with the learned potential PET-OMat"}, "ground_state": {"method": "r²SCAN+rVV10", "program": "dft", "energy_above_hull_meV_per_atom": 1, "magnetic_order": "none"}, "notes_on_the_results": {"notes": ["The lowest frequency is too near zero to tell whether the crystal would distort, since for such a vibration a real one under 20 cm⁻¹ can't be told from an imaginary one.", "A separate calculation of its harmonic spectrum, by frozen waves, found no imaginary mode at its own wavevectors."]}, "run_times": {"this_property": ["r²SCAN+rVV10 relaxation in a fixed cell, 5 runs (8 atoms, 392 k-points): from 12 s (1 step) to 21 s (3 steps) on 16 vCPUs (AMD EPYC), summing to 84 s.", "r²SCAN+rVV10 finite-difference Γ-point phonons with their ground state, 3 runs (8 atoms, 392 k-points): 6.0 to 7.0 min each on 16 vCPUs (AMD EPYC), summing to 20 min.", "Together these used 5.7 vCPU-hours."]}}